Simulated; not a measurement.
{"material": "Re(0001) on Ta-ended Ta₂N(10−11) (ε-Fe₂N structure)", "family": "metal films on conducting carbides and nitrides", "design": {"metal": "Re(0001)", "substrate": "Ta2N(10-11):Ta"}, "interface": "Re(0001) on Ta-ended Ta₂N(10−11) (ε-Fe₂N structure)", "metal_structure": "hcp", "model": "A clean film on a clean face, at 0 K. It is strained to a common cell with at least six of its atoms to a layer, and never to a smaller one or a multiple of that, even where the two lattices match, so it usually meets the face at many different sites. The work of adhesion is the work to part them, or twice the metal's surface energy if that is less. The contact angle follows from it by the Young–Dupré equation.", "method": "r²SCAN+rVV10 with PAW at 450 eV, in the DFT code. The learned potential PET-MAD searched for the face's reconstruction and the film's placing, and DFT relaxed the lowest that it found, with the ceramic's lower half held and the film's outer layers rigid. There is no dipole correction. Each material's crystal and surface energy, and an insulator's band edges, were calculated once beforehand, and aren't among this design's timed runs.", "check_against_measurements": {"summary": "The work of adhesion was compared with published wetting, mostly read at second hand (Samsonov 1980, Xiao 1996, Nicholas 1998, Frage 2002, and others). Nearly all is of liquid drops, whose works were divided by 0.78, the median ratio of the liquids' measured tensions to the calculated surface energies. Only six pairs on these crystals were scored, too few for a verdict. Changes between Ag, Cu, Co and Ni on TiN were 0.89 J/m² off, against 1.68 for predicting none. The one change of substrate was 2.7 J/m² off, against a single doubtful angle for Co on ZrN, so the least change is supported only for a change of metal. On TiN and TiC, Ag, Cu, Co and Sn came out 0.5 to 1.2 J/m² too high. Pairs that reacted in the laboratory or were disputed were left out, though some are allowed here, such as Co on TiC. The angle was not scored, and the height is unchecked. Those six are all on the rock salt structure. Two that were found later, Cu on Mo₂C and Ag on Ti₂SnC, were missed by 0.1 and 0.2 J/m². The second was calculated to wet fully, so its value is just twice silver's surface energy. The other structures are unchecked, as are films of Sb, Bi and compounds.", "properties": {"work of adhesion": {"bar": "missed, with an error in a change of 1.30 J/m² where at most 0.45 was allowed, on 4 independent changes where 8 were needed", "least_change_taken_as_resolved": "1.5 J/m²"}}}, "known_limit": "The work to part is the strained film's, while the metal's surface energy is the unstrained one. The contact angle, the cap on the work of adhesion and any interface energy therefore mix the two, and may be biased where the strain changes the film's area by over 5%, as it does in this cell. The size of that bias wasn't calculated.", "warnings": ["This face's ending names its highest atoms, or an ionic crystal's highest cation, which needn't make up its whole outer plane."], "work_of_adhesion_J_per_m2": 5.14, "work_to_part_J_per_m2": 5.14, "work_to_part_before_sides_relax_J_per_m2": 6.66, "work_to_part_by_PET_MAD_J_per_m2": 4.63, "given_back_as_sides_relax_J_per_m2": {"film": 1.21, "ceramic": 0.32}, "contact_angle_degrees": 53, "metal_surface_energy_J_per_m2": 3.21, "ceramic_surface_energy_mean_of_both_faces_J_per_m2": 3.28, "first_layer_above_highest_ceramic_atom_angstrom": 1.74, "first_layer_to_nearest_ceramic_atom": {"Re–Ta": {"least_angstrom": 2.52, "mean_angstrom": 2.77, "film_atoms": 12, "film_atoms_near_the_least": 10, "near_means_within_angstrom": 0.35}, "Re–N": {"least_angstrom": 3.07, "mean_angstrom": 3.82, "film_atoms": 12, "film_atoms_near_the_least": 1, "near_means_within_angstrom": 0.35}}, "in_the_top_angstrom_of_a_cell_of_the_bare_face": "3 Ta", "area_angstrom2": 70.9, "film_principal_strains": [-0.0411, -0.0608], "angle_as_laid_between_film_shortest_in_plane_bond_and_face_shortest_repeat_degrees": 0.0, "k_mesh": [5, 2, 1], "crystals": ["Ta₂N is indexed in P-31m, with a = 5.279 Å, c = 4.921 Å, as DFT relaxed it. It started from the Materials Project's entry mp-1079438, which PET-MAD relaxed first."], "structure_relaxed_by_PET_MAD": {"cell_angstrom": [[1.931, -4.913, 0.0], [12.503, 4.913, 0.0], [0.0, 0.0, 29.139]], "elements": ["Ta", "Ta", "Ta", "Ta", "Ta", "Ta", "N", "N", "Ta", "Ta", "N", "N", "Ta", "Ta", "N", "N", "Ta", "Ta", "Ta", "Ta", "Ta", "Ta", "Ta", "Ta", "N", "N", "Ta", "Ta", "N", "N", "Ta", "Ta", "N", "N", "Ta", "Ta", "Ta", "Ta", "Ta", "Ta", "Ta", "Ta", "N", "N", "Ta", "Ta", "N", "N", "Ta", "Ta", "N", "N", "Ta", "Ta", "Re", "Re", "Re", "Re", "Re", "Re", "Re", "Re", "Re", "Re", "Re", "Re", "Re", "Re", "Re", "Re", "Re", "Re", "Re", "Re", "Re", "Re", "Re", "Re", "Re", "Re", "Re", "Re", "Re", "Re", "Re", "Re", "Re", "Re", "Re", "Re", "Re", "Re", "Re", "Re", "Re", "Re", "Re", "Re", "Re", "Re", "Re", "Re"], "positions_angstrom": [[12.604, 2.919, 14.707], [6.84, -1.442, 14.6], [9.643, 2.857, 14.188], [4.23, -2.272, 14.101], [7.31, 1.252, 13.787], [2.068, -4.082, 13.704], [9.342, 0.989, 13.265], [2.205, 0.757, 13.262], [11.458, 0.782, 13.093], [4.369, 0.661, 13.419], [13.061, 2.162, 12.809], [5.735, 2.305, 12.874], [9.093, -0.974, 12.633], [1.965, -1.139, 12.493], [11.291, -1.166, 12.254], [4.08, -1.202, 12.241], [11.552, 3.562, 11.962], [6.196, -1.373, 11.933], [9.124, 1.806, 11.345], [3.917, -3.206, 11.368], [13.492, 1.487, 10.875], [6.26, 1.52, 10.927], [11.116, -0.332, 10.269], [3.903, -0.345, 10.275], [11.331, 4.453, 9.996], [6.046, -0.46, 9.996], [8.183, -0.565, 9.728], [0.966, -0.565, 9.728], [9.654, 0.958, 9.438], [2.437, 0.958, 9.438], [11.115, 2.492, 9.107], [5.829, -2.422, 9.107], [13.24, 2.412, 8.883], [7.955, -2.501, 8.883], [8.162, 2.275, 8.646], [2.876, -2.638, 8.646], [13.099, 0.456, 8.083], [5.882, 0.456, 8.083], [9.98, 0.173, 7.452], [2.764, 0.173, 7.452], [13.033, 3.26, 6.89], [7.748, -1.654, 6.89], [9.882, -1.759, 6.614], [2.665, -1.759, 6.614], [10.087, 3.144, 6.505], [4.801, -1.769, 6.505], [13.572, -0.297, 6.042], [6.356, -0.297, 6.042], [7.845, 1.229, 5.957], [2.559, -3.684, 5.957], [9.898, 1.328, 5.5], [4.612, -3.585, 5.5], [11.942, 1.009, 5.64], [4.726, 1.009, 5.64], [11.051, 0.611, 15.816], [12.038, -1.895, 16.787], [13.55, 0.111, 16.182], [15.137, 2.134, 16.248], [14.529, -2.502, 17.165], [16.144, -0.344, 16.86], [17.814, 1.707, 16.729], [19.463, 3.757, 17.09], [18.776, -0.726, 16.287], [20.415, 1.217, 16.175], [21.946, 3.385, 16.006], [23.018, 0.916, 16.72], [10.343, -0.505, 18.374], [11.256, -2.959, 19.144], [12.97, -1.024, 19.092], [14.503, 0.997, 18.667], [11.899, 1.337, 19.282], [15.573, -1.429, 19.262], [17.093, 0.642, 19.161], [18.678, 2.667, 19.253], [16.132, 3.072, 18.626], [19.673, 0.242, 18.734], [21.255, 2.31, 18.57], [20.362, 4.77, 19.237], [10.555, 0.903, 21.414], [11.521, -1.554, 21.414], [13.122, 0.493, 21.414], [14.723, 2.54, 21.414], [14.087, -1.964, 21.414], [15.688, 0.084, 21.414], [17.289, 2.131, 21.414], [18.89, 4.178, 21.414], [18.255, -0.326, 21.414], [19.856, 1.721, 21.414], [21.457, 3.769, 21.414], [22.422, 1.312, 21.414], [10.343, -0.599, 23.639], [11.309, -3.055, 23.639], [12.91, -1.008, 23.639], [14.511, 1.039, 23.639], [11.944, 1.448, 23.639], [15.476, -1.418, 23.639], [17.077, 0.63, 23.639], [18.678, 2.677, 23.639], [16.112, 3.086, 23.639], [19.644, 0.22, 23.639], [21.245, 2.267, 23.639], [20.28, 4.724, 23.639]]}, "structure_relaxed_by_DFT": {"cell_angstrom": [[1.931, -4.913, 0.0], [12.503, 4.913, 0.0], [0.0, 0.0, 29.139]], "elements": ["Ta", "Ta", "Ta", "Ta", "Ta", "Ta", "N", "N", "Ta", "Ta", "N", "N", "Ta", "Ta", "N", "N", "Ta", "Ta", "Ta", "Ta", "Ta", "Ta", "Ta", "Ta", "N", "N", "Ta", "Ta", "N", "N", "Ta", "Ta", "N", "N", "Ta", "Ta", "Ta", "Ta", "Ta", "Ta", "Ta", "Ta", "N", "N", "Ta", "Ta", "N", "N", "Ta", "Ta", "N", "N", "Ta", "Ta", "Re", "Re", "Re", "Re", "Re", "Re", "Re", "Re", "Re", "Re", "Re", "Re", "Re", "Re", "Re", "Re", "Re", "Re", "Re", "Re", "Re", "Re", "Re", "Re", "Re", "Re", "Re", "Re", "Re", "Re", "Re", "Re", "Re", "Re", "Re", "Re", "Re", "Re", "Re", "Re", "Re", "Re", "Re", "Re", "Re", "Re", "Re", "Re"], "positions_angstrom": [[12.723, 2.943, 14.722], [6.868, -1.427, 14.585], [9.694, 2.902, 14.166], [4.252, -2.295, 14.109], [7.318, 1.259, 13.765], [2.062, -4.079, 13.634], [9.357, 1.0, 13.271], [2.218, 0.723, 13.254], [11.492, 0.786, 13.077], [4.389, 0.638, 13.39], [13.048, 2.186, 12.768], [5.739, 2.31, 12.845], [9.116, -0.974, 12.584], [1.981, -1.153, 12.44], [11.29, -1.161, 12.225], [4.088, -1.2, 12.234], [11.548, 3.572, 11.936], [6.206, -1.358, 11.918], [9.145, 1.805, 11.352], [3.95, -3.21, 11.362], [13.488, 1.492, 10.849], [6.248, 1.53, 10.916], [11.113, -0.333, 10.249], [3.904, -0.362, 10.242], [11.331, 4.453, 9.996], [6.046, -0.46, 9.996], [8.183, -0.565, 9.728], [0.966, -0.565, 9.728], [9.654, 0.958, 9.438], [2.437, 0.958, 9.438], [11.115, 2.492, 9.107], [5.829, -2.422, 9.107], [13.24, 2.412, 8.883], [7.955, -2.501, 8.883], [8.162, 2.275, 8.646], [2.876, -2.638, 8.646], [13.099, 0.456, 8.083], [5.882, 0.456, 8.083], [9.98, 0.173, 7.452], [2.764, 0.173, 7.452], [13.033, 3.26, 6.89], [7.748, -1.654, 6.89], [9.882, -1.759, 6.614], [2.665, -1.759, 6.614], [10.087, 3.144, 6.505], [4.801, -1.769, 6.505], [13.572, -0.297, 6.042], [6.356, -0.297, 6.042], [7.845, 1.229, 5.957], [2.559, -3.684, 5.957], [9.898, 1.328, 5.5], [4.612, -3.585, 5.5], [11.942, 1.009, 5.64], [4.726, 1.009, 5.64], [11.059, 0.628, 15.8], [12.02, -1.844, 16.765], [13.555, 0.091, 16.071], [15.099, 2.147, 16.168], [14.476, -2.558, 17.17], [16.126, -0.324, 16.87], [17.846, 1.701, 16.578], [19.453, 3.755, 17.09], [18.759, -0.695, 16.248], [20.41, 1.201, 16.161], [21.936, 3.34, 15.893], [23.055, 0.879, 16.719], [10.298, -0.489, 18.345], [11.193, -2.938, 19.161], [12.959, -1.071, 19.056], [14.474, 0.976, 18.669], [11.841, 1.271, 19.284], [15.586, -1.474, 19.266], [17.073, 0.65, 19.123], [18.676, 2.617, 19.225], [16.099, 3.102, 18.504], [19.662, 0.181, 19.023], [21.21, 2.244, 18.472], [20.411, 4.72, 19.244], [10.515, 0.859, 21.43], [11.48, -1.597, 21.43], [13.082, 0.45, 21.43], [14.683, 2.497, 21.43], [14.047, -2.007, 21.43], [15.648, 0.04, 21.43], [17.249, 2.088, 21.43], [18.85, 4.135, 21.43], [18.214, -0.369, 21.43], [19.816, 1.678, 21.43], [21.417, 3.725, 21.43], [22.382, 1.269, 21.43], [10.303, -0.642, 23.655], [11.269, -3.098, 23.655], [12.87, -1.051, 23.655], [14.471, 0.996, 23.655], [11.904, 1.405, 23.655], [15.436, -1.461, 23.655], [17.037, 0.586, 23.655], [18.638, 2.634, 23.655], [16.072, 3.043, 23.655], [19.604, 0.177, 23.655], [21.205, 2.224, 23.655], [20.239, 4.681, 23.655]]}, "notes_on_the_results": {"warnings": ["Relaxed from where they part, the two sides would give 5.71 J/m². The work to part is less, since a side lies lower when it's relaxed as it was first made."]}, "run_times": ["search of a film's placings with PET-MAD (102 atoms): 129 s on 16 vCPUs (AMD EPYC).", "r²SCAN+rVV10 relaxation of a slab, 5 runs (48 to 102 atoms): 81 to 1,000 s each on 16 vCPUs (Intel Xeon)."]}